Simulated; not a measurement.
{"material": "amorphous Si₇₈Al₂₂ oxynitride with 70% N", "family": "silicate glasses and oxynitrides", "design": {"base": "Si", "second": "Al", "second_percent": 22, "third": null, "third_percent": 0, "fourth": null, "fourth_percent": 0, "nitrogen": 70}, "nominal_atomic_percent": {"Al": 9.17, "N": 40.83, "O": 17.5, "Si": 32.5}, "method": "One cell of this glass, which learned potentials quenched from the melt and DFT then relaxed. One cell's values scatter about the glass's. Springs kept the hot anions from pairing. So fast a quench leaves more disorder than a real glass has, and the composition may really crystallise or unmix. VASP then calculated the cells in r²SCAN+rVV10 at one k-point, without spin. A cell counts as relaxed if no force is over 0.15 eV/Å. A learned potential proposes how the ions follow a strain or a field, and directions in which it slides are pinned. That can leave one cell's modulus a fifth too high. The moduli are Voigt's averages, an upper bound. Neighbours are counted within 1.32 times the cation's usual distance to its three nearest anions, and their means are over the cations. The mean bond length averages each kind of bond's median. The formation energy is from the elements' crystals and molecules, whose runs had their own cutoff and k-meshes, with no correction. The electrons' responses are plain r²SCAN's. The spectrum is of independent electrons on a finer mesh, with the empty bands raised by HSE06's shift. Tauc's line is fitted where α is 30,000 to 200,000 per cm, and no gap is given where it ends well below the cells' lowest transitions. The index is at 633 nm, from ε∞ in a finite field, with that spectrum's dispersion.", "check_against_measurements": {"summary": "Against measurements on dense films and bulk glasses of oxides and oxynitrides, this method's mean error, and its root-mean-square error in a change, were: density 1% low and 5% (45 cases); Young's modulus 18% low and 21% (29 cases); index 1% high and 3% (34 cases); dielectric constant κ 3% low and 37% (76 cases); Tauc gap 13% low and 23% (31 cases, and 1 with no value). Over amorphous materials of all sorts, they were 1% high and 2% for 50 bond lengths, and 1% high and 13% for 53 coordination numbers. No formation energy or thermal conductivity was compared.", "properties": {"density": {"bar": "met", "least_change_taken_as_resolved": "12%"}, "Young's modulus": {"bar": "missed, with an error in a change of 21% (23% among films), against a bar of 11% and 64% for predicting no change", "least_change_taken_as_resolved": "26%"}, "refractive index": {"bar": "missed, with an error in a change of 4.1% among films, against a bar of 3.5% and 19% for predicting no change", "least_change_taken_as_resolved": "7%"}, "dielectric constant κ": {"bar": "missed, with an error in a change of 37% (45% among films), against a bar of 15% and 90% for predicting no change", "least_change_taken_as_resolved": "45%"}, "Tauc gap": {"bar": "missed, with an error in a change of 23%, against a bar of 9% and 39% for predicting no change", "least_change_taken_as_resolved": "26%"}, "mean bond length": {"bar": "missed, with an error in a change of 2.7% among films, against a bar of 2% and 22% for predicting no change", "least_change_taken_as_resolved": "4%"}, "mean coordination number": {"bar": "missed, with an error in a change of 13% (15% among films), against a bar of 10% and 69% for predicting no change", "least_change_taken_as_resolved": "17%"}}}, "atoms_in_the_cell": {"Al": 9, "N": 41, "O": 18, "Si": 33}, "density_g_per_cm3": 2.824, "youngs_modulus_gpa": 175.235, "mean_coordination": 3.952, "mean_bond_length_angstrom": 1.735, "formation_energy_ev_per_atom": -1.629, "static_dielectric_constant": 7.608, "refractive_index": 1.868, "tauc_gap_ev": 4.968, "bulk_modulus_gpa": 113.294, "shear_modulus_gpa": 70.533, "electronic_dielectric_constant": 3.407, "hse06_gap_between_levels_at_gamma_ev": 4.219, "failures": [], "structure_from_the_learned_potential": {"cubic_cell_side_angstrom": 10.619, "positions_angstrom": {"Al": [[9.124, 10.287, 3.631], [0.478, 10.368, 9.757], [4.876, 1.69, 1.66], [5.296, 7.939, 7.526], [9.83, 3.717, 7.045], [0.585, 5.068, 4.46], [3.648, 9.481, 2.308], [1.977, 8.992, 6.358], [5.573, 3.787, 3.549]], "N": [[9.535, 0.99, 4.751], [5.83, 4.084, 5.384], [6.265, 2.559, 2.468], [6.394, 8.192, 3.171], [1.751, 1.68, 4.684], [10.509, 3.698, 5.305], [6.892, 8.351, 8.753], [4.775, 6.642, 5.051], [5.462, 5.451, 2.699], [9.931, 4.067, 0.353], [3.107, 10.387, 5.989], [7.21, 0.577, 9.068], [1.308, 9.078, 0.246], [8.543, 3.306, 9.081], [7.562, 0.178, 2.965], [3.516, 2.569, 2.707], [2.644, 6.628, 9.88], [2.135, 10.503, 2.478], [8.495, 10.085, 6.913], [2.273, 2.301, 7.285], [3.669, 7.68, 2.642], [4.705, 1.676, 5.902], [3.046, 3.87, 9.333], [6.24, 6.358, 7.273], [5.772, 9.65, 6.923], [7.574, 6.265, 4.788], [2.547, 5.223, 1.413], [0.481, 1.628, 9.641], [8.881, 7.421, 6.972], [7.475, 2.027, 6.737], [2.296, 5.193, 3.826], [2.545, 5.45, 7.059], [7.344, 9.245, 0.663], [5.755, 3.022, 8.261], [0.449, 4.08, 8.367], [3.45, 7.809, 7.327], [1.065, 2.858, 2.332], [8.12, 6.323, 9.636], [5.043, 10.445, 1.945], [10.246, 1.764, 6.967], [4.911, 4.721, 10.578]], "O": [[8.148, 1.337, 0.718], [6.057, 6.985, 0.606], [8.59, 4.933, 6.858], [8.854, 7.213, 2.448], [10.367, 5.131, 2.664], [1.035, 7.491, 2.521], [2.19, 7.614, 5.179], [10.157, 9.754, 2.352], [4.733, 1.986, 10.562], [9.438, 9.946, 9.899], [8.98, 2.744, 2.647], [0.951, 7.585, 8.504], [10.575, 6.757, 0.388], [0.281, 9.204, 6.011], [1.302, 10.396, 8.145], [10.273, 6.4, 5.017], [8.765, 8.734, 4.57], [7.409, 4.656, 0.883]], "Si": [[8.428, 4.681, 10.24], [2.094, 3.942, 7.922], [9.385, 8.83, 6.221], [0.985, 9.416, 1.869], [0.971, 1.383, 8.003], [7.141, 9.908, 7.939], [3.251, 5.159, 10.477], [5.966, 5.4, 1.064], [7.688, 6.861, 8.058], [8.8, 1.021, 6.298], [3.254, 6.639, 5.88], [4.675, 3.276, 9.609], [7.705, 1.756, 2.268], [2.474, 6.469, 2.649], [10.271, 6.638, 1.969], [4.719, 0.015, 6.196], [0.155, 2.063, 5.225], [5.905, 2.805, 6.499], [2.074, 1.561, 3.0], [7.867, 7.554, 3.736], [2.406, 6.778, 8.199], [8.081, 10.596, 10.458], [1.154, 7.518, 10.159], [10.175, 3.564, 1.948], [5.095, 7.011, 3.358], [2.451, 3.939, 2.543], [10.314, 3.124, 9.6], [6.135, 5.746, 5.686], [8.938, 6.132, 5.847], [7.299, 2.228, 8.494], [7.192, 7.775, 10.388], [2.912, 1.502, 5.919], [6.541, 9.676, 2.184]]}}, "structure_relaxed_by_dft": {"cubic_cell_side_angstrom": 10.611, "positions_angstrom": {"Al": [[9.119, 10.275, 3.632], [0.487, 10.35, 9.739], [4.875, 1.686, 1.662], [5.279, 7.93, 7.539], [9.845, 3.724, 7.029], [0.583, 5.082, 4.455], [3.652, 9.479, 2.331], [1.972, 8.991, 6.349], [5.574, 3.783, 3.549]], "N": [[9.534, 0.985, 4.75], [5.813, 4.081, 5.381], [6.266, 2.564, 2.459], [6.386, 8.192, 3.175], [1.747, 1.678, 4.674], [10.522, 3.703, 5.298], [6.881, 8.353, 8.761], [4.767, 6.635, 5.041], [5.461, 5.442, 2.701], [9.931, 4.06, 0.358], [3.108, 10.376, 5.963], [7.205, 0.578, 9.064], [1.3, 9.066, 0.242], [8.534, 3.297, 9.09], [7.553, 0.183, 2.979], [3.515, 2.565, 2.711], [2.635, 6.623, 9.864], [2.131, 10.488, 2.479], [8.485, 10.075, 6.906], [2.271, 2.303, 7.267], [3.669, 7.676, 2.634], [4.705, 1.669, 5.892], [3.056, 3.879, 9.309], [6.225, 6.358, 7.276], [5.768, 9.625, 6.909], [7.565, 6.253, 4.789], [2.555, 5.217, 1.405], [0.495, 1.621, 9.633], [8.863, 7.408, 6.97], [7.46, 2.017, 6.731], [2.292, 5.19, 3.821], [2.533, 5.449, 7.039], [7.344, 9.241, 0.673], [5.749, 3.021, 8.251], [0.452, 4.079, 8.368], [3.431, 7.812, 7.314], [1.068, 2.855, 2.321], [8.114, 6.324, 9.642], [5.04, 10.444, 1.946], [10.238, 1.772, 6.963], [4.914, 4.714, 10.57]], "O": [[8.152, 1.332, 0.727], [6.051, 6.977, 0.615], [8.587, 4.913, 6.854], [8.844, 7.208, 2.447], [10.36, 5.131, 2.668], [1.031, 7.494, 2.512], [2.19, 7.62, 5.154], [10.145, 9.75, 2.347], [4.729, 1.982, 10.554], [9.435, 9.938, 9.88], [8.976, 2.75, 2.657], [0.925, 7.567, 8.493], [10.567, 6.742, 0.388], [0.279, 9.189, 6.001], [1.312, 10.381, 8.124], [10.261, 6.405, 5.016], [8.755, 8.725, 4.567], [7.418, 4.659, 0.896]], "Si": [[8.429, 4.682, 10.239], [2.092, 3.943, 7.906], [9.375, 8.815, 6.222], [0.981, 9.4, 1.868], [0.977, 1.38, 7.993], [7.129, 9.905, 7.931], [3.256, 5.158, 10.461], [5.966, 5.39, 1.071], [7.673, 6.863, 8.064], [8.794, 1.018, 6.293], [3.247, 6.64, 5.865], [4.671, 3.273, 9.598], [7.703, 1.756, 2.276], [2.478, 6.466, 2.646], [10.26, 6.636, 1.97], [4.712, 0.012, 6.209], [0.154, 2.067, 5.215], [5.901, 2.801, 6.492], [2.073, 1.556, 2.991], [7.853, 7.542, 3.737], [2.39, 6.775, 8.184], [8.077, 10.586, 10.453], [1.146, 7.51, 10.147], [10.171, 3.563, 1.952], [5.094, 7.005, 3.349], [2.457, 3.936, 2.54], [10.311, 3.115, 9.596], [6.124, 5.745, 5.689], [8.925, 6.121, 5.845], [7.294, 2.227, 8.489], [7.186, 7.772, 10.395], [2.911, 1.502, 5.901], [6.535, 9.678, 2.192]]}}, "run_times": ["melt and quench on the learned potential PET-MAD-S 1.6, 3 runs (101 atoms): 3,283 to 3,354 s each on 4 vCPUs (Intel Xeon).", "r²SCAN+rVV10 relaxation in VASP, 6 runs (98 to 103 atoms): 198 to 325 s each on 16 vCPUs (AMD EPYC, Intel Xeon).", "r²SCAN response to a field in VASP, 4 runs (98 to 103 atoms): 687 to 1,280 s each on 16 vCPUs (AMD EPYC).", "r²SCAN+rVV10 force constants in VASP, 4 runs (98 to 103 atoms): 409 to 891 s each on 16 vCPUs (AMD EPYC, Intel Xeon).", "r²SCAN+rVV10 elastic constants in VASP, 6 runs (98 to 103 atoms): 616 to 772 s each on 16 vCPUs (AMD EPYC).", "HSE06 levels in VASP, 4 runs (98 to 103 atoms): 83 to 149 s each on 16 vCPUs (AMD EPYC, Intel Xeon).", "r²SCAN optical spectrum in VASP, 4 runs (98 to 103 atoms): 250 to 396 s each on 16 vCPUs (AMD EPYC, Intel Xeon).", "melt and quench on the learned potential PET-MAD-S 1.6 (with VASP's single points, to correct its pressure), 3 runs (98 to 103 atoms): 7,063 to 8,210 s each on 4 vCPUs (AMD EPYC)."]}